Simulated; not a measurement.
{"formula": "Zr2BiP", "space_group": "R3m", "property": "plasma frequency and Fermi velocity", "method": {"name": "r²SCAN", "program": "The DFT code and BoltzTraP2 26.3.1", "known_error": "In our tests on 28 metals, its plasma frequencies missed the measured ones by 13% in the median and were mostly too high, most of all in the magnets Fe and FeSn, at 1.7 and 2.6 times the measured."}, "notes": ["BoltzTraP2 interpolated the bands from 663 irreducible k-points. The sums over the Fermi surface are at 300 K, without spin–orbit coupling. The plasma frequency is Drude's, unscreened. All electrons are taken to have one mean free path λ, which isn't calculated. Correlations that make electrons heavier are left out."], "caution": "Some of these results are doubtful; see the notes after them.", "structure": {"cell": {"a": 3.842, "c": 20.674}, "sites": [["Zr", "3a", 0, 0, 0], ["Zr", "3a", 0, 0, 0.2012], ["Bi", "3a", 0, 0, 0.4333], ["P", "3a", 0, 0, 0.6018]], "relaxed_in": "r²SCAN", "starting_structure": "a calculated one from the Alexandria database"}, "values": {"plasma_frequency_eV": 1.31, "rms_fermi_velocity_1e5_m_per_s": 3.9, "resistivity_times_mean_free_path_1e-16_ohm_m2": 120, "lowest_plasma_frequency_eV": 1.06, "highest_plasma_frequency_eV": 1.42, "resistivity_times_mean_free_path_along_best_axis_1e-16_ohm_m2": 105, "resistivity_times_mean_free_path_along_worst_axis_1e-16_ohm_m2": 165}, "ground_state": {"method": "r²SCAN", "program": "dft", "energy_above_hull_meV_per_atom": 44, "magnetic_order": "none"}, "notes_on_the_results": {"notes": ["The plasma frequency is 1.42 eV in the ab plane and 1.06 along c, with a root mean square of 1.31. On their own k-mesh, these sums have 0.095 states per eV and atom at the Fermi level.", "The resistivity times λ is 105 × 10⁻¹⁶ Ω m² in the ab plane and 165 along c, with a harmonic mean of 120.", "In this method it has few carriers, whose number rests on a slight overlap of the bands, so these figures are only rough.", "The remaining notes are on the crystal's structure and ground state.", "The crystal lies 44 meV per atom above another structure of this formula, one built by analogy with a form of Zr₂SbP, in space group P6_3/mmc."]}, "run_times": {"this_property": ["r²SCAN single point with band energies, 4 runs (4 atoms, 500 k-points): from 11 s (bands at 98 k-points) to 15 s (bands at 320 k-points) on 4 vCPUs (AMD EPYC), summing to 50 s.", "r²SCAN single point with band energies (4 atoms, 500 k-points, bands at 663 k-points): 8 s on 16 vCPUs (AMD EPYC).", "BoltzTraP2, band interpolation and Boltzmann transport, 3 runs (4 atoms, 3 bands): from 3 s (98 irreducible k-points) to 4 s (663 irreducible k-points) on 4 vCPUs (Intel Xeon), summing to 10 s.", "Together these used 6.1 vCPU-minutes."]}}